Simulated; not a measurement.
{"formula": "La4ZnSe2S", "space_group": "P2/m", "property": "optical response and colour of a metal", "method": {"name": "r²SCAN+rVV10", "program": "dft", "known_error": "In our tests on 21 metals, its reflectance near 633 nm missed the measured one by 4 percentage points in the median, but by 19 to 28 in copper, TiN and AuAl₂, and in an earlier test by 38 in VN."}, "notes": ["The spectrum is that of independent particles, without local fields or spin–orbit coupling. The free electrons' damping isn't calculated, but taken as 0.1 eV. The transitions between bands are smeared by 0.1 eV, and their lifetimes, which would smooth peaks and dips, are left out.", "A reflectance is a flat surface's at normal incidence, and the colour is that of its mirror reflection in daylight. They and ε are means over polarisations. The film is free-standing and has that mean ε, and the sunlight is AM1.5G. The sphere is far smaller than the wavelength, and a value for a range is a mean over photon energy. The dip is the lowest clear local minimum from 390 to 750 nm, and its place is only rough.", "r²SCAN+rVV10 misplaces the f levels of La, so the transitions from or to them are unreliable.", "The lowest plasmon is taken as the first energy at which ε₁ rises through zero with an ε₂ under 2, or under 5 if that zero is sharp. The strongest peak of energy loss can lie far higher. Over 8 eV ε₁ often grazes zero, so the plasmon can be many eV wide, and another zero could have counted. Its energy hasn't been tested against measurement."], "values": {"unscreened_plasma_energy_of_free_electrons_eV": 2.33, "least_unscreened_plasma_energy_over_polarisations_eV": 1.97, "polarisation_of_plasmon_and_onset": "in the direction in which the crystal conducts best", "lowest_plasmon_eV": 11.75, "interband_onset_eV": null, "reflectance_percent": {"450 nm": 18, "550 nm": 29, "633 nm": 47, "650 nm": 49}, "permittivity_at_633_nm": {"ε1": -2.8, "ε2": 5.7}, "dip_in_reflectance": {"wavelength_nm": 440, "reflectance_percent": 17}, "interband_ε2": {"0.5 eV": 41, "0.75 eV": 29, "1 eV": 29, "1.25 eV": 23, "1.5 eV": 14, "2 eV": 5.4, "3 eV": 3.4, "5 eV": 6.0}, "plasmonic_quality_−ε1/ε2_at_633_nm": 0.49, "colour_CIELAB": {"L*": 63, "a*": 13, "b*": 23, "C*": 26}, "sunlight_absorbed_by_an_opaque_piece_percent": 52, "daylight_through_a_10_nm_film_percent": 65, "width_of_hyperbolic_range_eV": 0.0, "absorption_of_a_small_sphere_in_water_um2_per_um3": {"400 to 700 nm": 29, "700 to 1350 nm": 9.1}, "mean_interband_ε2_from_800_to_2500_nm": 26}, "structure": {"cell": {"a": 7.455, "b": 4.215, "c": 7.514, "beta": 108.83}, "sites": [["La", "2m", 0.2573, 0, 0.7585], ["La", "2n", 0.2519, 0.5, 0.2462], ["Zn", "1a", 0, 0, 0], ["Se", "1f", 0, 0.5, 0.5], ["Se", "1g", 0.5, 0, 0.5], ["S", "1e", 0.5, 0.5, 0]], "relaxed_in": "r²SCAN+rVV10", "starting_structure": "a calculated one from the Alexandria database"}, "ground_state": {"method": "r²SCAN+rVV10", "program": "dft", "energy_above_hull_meV_per_atom": 53, "magnetic_order": "none"}, "notes_on_the_results": {"notes": ["The free electrons' plasma energy is 2.33 eV (2.9 at 52° from c, 2.0 along b and 2.0 at 33° from a). The plasmon is given for light polarised in the direction in which the crystal conducts best. That polarisation's ε₁ first rises through zero at 0.83 eV, but with an ε₂ of 19 that is too damped to count as a plasmon. The lowest zero that is sharp, or has little loss, is the plasmon at 11.75 eV.", "Up to 8 eV, the mean ε₂ of the transitions between bands has a local peak of 7.7 at 5.4 eV. For light polarised in the direction in which the crystal conducts best, the ε₂ of the transitions between bands is already over 1 at 0.3 eV, the lowest energy that is looked at, so no onset is given. A clear window, in which it stays under 1 just above the plasmon, is looked for only where the plasmon lies under 5 eV.", "Between 0.5 and 5 eV, a small sphere of it in water absorbs with its most prominent peak at 2.12 eV, where its cross-section for each volume is 43 μm² per μm³ and ε is −1.7 + 4.0i for the polarisation that absorbs most. The sphere's plasmon needs ε₁ near −3.5 and a small ε₂.", "From 0.3 eV, the lowest energy that is looked at, to 1.13 eV, ε₁ is negative for one polarisation and positive for another, and that is the widest of several such stretches. But to count as hyperbolic it has to be larger in size than ε₂ in both, and no such range is 0.05 eV wide. Within that stretch it comes nearest at 0.94 eV, where ε is −8.6 + 38i along b and 5.4 + 27i at 5° from c."]}, "run_times": {"this_property": ["r²SCAN+rVV10 single point with independent-particle optics (8 atoms, 250 k-points, 158 bands, k·p interpolation between the k-points): 41 s on 16 vCPUs (AMD EPYC)."]}}